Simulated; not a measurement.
{"title": "Pt dissolved in TiC", "series": ["Guests in TiC, between the sites", "Guests in TiC, on the C site", "Guests in TiC, on the Ti site", "Pt in conducting carbides, between the sites", "Pt in conducting carbides, on a metal's site", "Pt in conducting carbides, on a non-metal's site"], "method": "Plane-wave PAW DFT in our DFT code, in a neutral periodic cell of the ideal crystal, of fixed size, at 0 K, with no zero-point energy or spin–orbit coupling. The learned potential PET-OMat-S 1.0 proposed starting structures, and gives none of the values. r²SCAN relaxed them with quicker settings: a 2×2×2 k-mesh, a smearing of 0.2 eV, coarser grids, larger cores for a host's late metals, and plane waves that fade out around 390 eV. r²SCAN's energies are single points at those structures, on a 6×6×6 mesh (interpolated from a coarser one) with that cutoff at 570 eV and a search for lower electronic and magnetic states, and are extrapolated from a smearing of 0.1 eV to none. PBEsol, RPBE and optB86b-vdW gave single points on the coarse mesh, with spin only where r²SCAN has moments and with those structures stretched to each one's own lattice, and take r²SCAN's correction for the mesh.", "definitions": "A solution energy is that of putting one guest atom in the crystal, and is positive where that costs energy. The guest comes from face-centred cubic Pt. A removed host atom goes to a reservoir at either of two limits. Each is where the host meets that pure element (hexagonal close-packed Ti; diamond) or, if that comes first, where the other element's vacancies cost nothing. Each method has its own limits, which are named as in r²SCAN. These are outer bounds, which ignore antisites, the host's other compounds and any that the guest would form. A relaxation volume is by how much the defect would swell a free crystal, from the cell's pressure. The strain energy is roughly what that swelling would take off the solution energy, and hasn't been taken off. A route's highest saddle includes the making of any vacancy, and so is its activation energy in equilibrium, along its easiest direction. Routes and sites that aren't listed aren't compared, and may be lower.", "known_errors": "These solution energies haven't been checked against measurements. Interstitials' barriers in compounds haven't been checked against measurements. In compounds, activation energies were on average 51% off the measured ones, and 9 of 10 were too high. That misses our mark for the values. In tests, a final mesh 1.6 times as dense moved 9 solution energies by 0.03 eV on average (0.9% of their size, and 0.06 eV at most). Cells of twice the size moved 15 solution energies by 0.05 eV on average (1.4% of their size, and 0.19 eV at most). VASP in our DFT code's place moved 9 solution energies by 0.01 eV on average (0.3% of their size, and 0.03 eV at most).", "host": {"name": "TiC", "structure": "rock salt", "space_group": "Fm-3m (225)", "r²SCAN lattice constants, Å": [4.328, 4.328, 4.328], "r²SCAN bulk modulus, GPa": 263, "supercell": "128 sites, at least 12.24 Å from their images", "formation energy, eV per atom": {"r²SCAN": -1.04, "PBEsol": -0.93, "RPBE": -0.88, "optB86b-vdW": -0.97}, "r²SCAN mean Bader charges, e": {"Ti": 1.79, "C": -1.79}, "r²SCAN chemical potentials, in eV from the pure elements'": {"Ti-rich (where C vacancies cost nothing)": {"Ti": -1.29, "C": -0.8}, "C-rich": {"Ti": -2.09, "C": 0.0}}}, "sites": {"on the Ti site": {"solution energy, eV": {"against pure Ti": {"r²SCAN": 4.71, "PBEsol": 4.53, "RPBE": 4.45, "optB86b-vdW": 4.61}, "Ti-rich (where C vacancies cost nothing)": {"r²SCAN": 3.42, "PBEsol": 3.35, "RPBE": 3.19, "optB86b-vdW": 3.54}, "C-rich": {"r²SCAN": 2.62, "PBEsol": 2.68, "RPBE": 2.69, "optB86b-vdW": 2.68}}, "agreement": "r²SCAN, PBEsol, RPBE and optB86b-vdW put its value against pure Ti from 4.45 to 4.71 eV, a spread of 6% of r²SCAN's value.", "in r²SCAN": {"guest's nearest atoms' distances, Å": {"C": [2.19, 2.19, 2.19, 2.19, 2.19, 2.19]}, "guest's Bader charge, e": 0.46, "guest's Bader volume, Å³": 14.1, "guest's moment, μB": 0.0, "relaxation volume, Å³": 0.9, "those distances in the perfect crystal, Å": {"C": [2.16, 2.16, 2.16, 2.16, 2.16, 2.16]}, "guest's distance from the site, Å": 0.0, "largest move of a host atom, Å": 0.03, "strain energy of the fixed cell, eV": 0.0, "atoms around the guest (x y z from it, Å)": "C -2.19 0.00 0.00; C 0.00 0.00 -2.19; C 0.00 -2.19 0.00; C 0.00 2.19 0.00; C 0.00 0.00 2.19; C 2.19 0.00 0.00; Ti 0.00 2.17 -2.16; Ti -2.17 2.17 0.00; Ti 2.17 -2.17 0.00; Ti 2.17 0.00 -2.17; Ti 0.00 -2.17 2.17; Ti -2.17 0.00 2.17; Ti -2.17 0.00 -2.17; Ti -2.17 -2.17 0.00; Ti 2.17 2.17 0.00; Ti 0.00 -2.17 -2.17; Ti 0.00 2.17 2.17; Ti 2.17 0.00 2.17"}}, "on the C site": {"solution energy, eV": {"against pure C": {"r²SCAN": 4.7, "PBEsol": 4.89, "RPBE": 4.49, "optB86b-vdW": 4.74}, "Ti-rich (where C vacancies cost nothing)": {"r²SCAN": 3.9, "PBEsol": 4.22, "RPBE": 3.99, "optB86b-vdW": 3.88}, "C-rich": {"r²SCAN": 4.7, "PBEsol": 4.89, "RPBE": 4.49, "optB86b-vdW": 4.74}}, "agreement": "r²SCAN, PBEsol, RPBE and optB86b-vdW put its value against pure C from 4.49 to 4.89 eV, a spread of 9% of r²SCAN's value.", "in r²SCAN": {"guest's nearest atoms' distances, Å": {"Ti": [2.4, 2.4, 2.4, 2.4, 2.4, 2.4], "C": [3.07, 3.07, 3.08, 3.08, 3.08, 3.08, 3.08, 3.08, 3.08, 3.09, 3.09, 3.09]}, "guest's Bader charge, e": -1.13, "guest's Bader volume, Å³": 18.6, "guest's moment, μB": 0.0, "relaxation volume, Å³": 16.7, "those distances in the perfect crystal, Å": {"Ti": [2.16, 2.16, 2.16, 2.16, 2.16, 2.16]}, "guest's distance from the site, Å": 0.01, "largest move of a host atom, Å": 0.24, "strain energy of the fixed cell, eV": 0.18, "atoms around the guest (x y z from it, Å)": "Ti -2.40 0.00 0.01; Ti 0.01 0.00 -2.40; Ti 0.01 -2.40 0.01; Ti 0.01 2.40 0.01; Ti 0.01 0.00 2.40; Ti 2.40 0.00 0.01; C -2.17 0.00 -2.17; C -2.17 -2.18 0.01; C 0.01 -2.18 -2.17; C -2.17 2.18 0.01; C 0.01 2.18 -2.17; C -2.17 0.00 2.18; C 2.19 0.00 -2.17; C 0.01 2.18 2.18; C 0.01 -2.18 2.18; C 2.18 2.18 0.01; C 2.19 -2.18 0.01; C 2.19 0.00 2.18"}}, "added, as an interstitial": {"solution energy, eV": {"r²SCAN": 6.93, "PBEsol": 6.87, "RPBE": 6.51, "optB86b-vdW": 6.9}, "agreement": "r²SCAN, PBEsol, RPBE and optB86b-vdW put it from 6.51 to 6.93 eV, a spread of 6% of r²SCAN's value.", "in r²SCAN": {"form": "The guest is on a site of C, 0.08 Å from its centre. An atom of C (2.1 Å from the guest) lies off the sites, 1.47 Å from an atom of C.", "guest's nearest atoms' distances, Å": {"C": [2.06], "Ti": [2.39, 2.39, 2.44, 2.46, 2.46, 2.5]}, "guest's Bader charge, e": -0.86, "guest's Bader volume, Å³": 17.5, "guest's moment, μB": 0.0, "relaxation volume, Å³": 23.4, "atoms around the guest (x y z from it, Å)": "C 1.02 1.02 1.47; Ti -2.39 0.06 -0.02; Ti 0.06 -2.39 -0.02; Ti 0.07 0.07 -2.44; Ti 0.08 2.45 -0.12; Ti 2.45 0.08 -0.12; Ti -0.19 -0.19 2.49; C 0.17 2.05 2.09; C 2.05 0.17 2.09; C -2.12 -2.12 -0.02; C -2.13 0.06 -2.20; C 0.06 -2.13 -2.20; C -2.12 2.22 -0.03; C 2.22 -2.12 -0.03; C -2.20 0.03 2.17; C 0.03 -2.20 2.17; C 0.06 2.23 -2.22; C 2.23 0.06 -2.22; C 2.30 2.30 -0.10", "strain energy of the fixed cell, eV": 0.35}}}, "compared": {"Ti-rich (where C vacancies cost nothing)": {"lowest of these sites": {"r²SCAN": "Ti site", "PBEsol": "Ti site", "RPBE": "Ti site", "optB86b-vdW": "Ti site"}, "each route's highest saddle over the guest on its lowest site, eV": {"as an interstitial": {"r²SCAN": 6.43, "PBEsol": 6.68, "RPBE": 6.22, "optB86b-vdW": 6.39}, "by C vacancies": {"r²SCAN": 3.07, "PBEsol": 3.27, "RPBE": 3.07, "optB86b-vdW": 2.87}}, "lowest of these routes": {"r²SCAN": "by C vacancies", "PBEsol": "by C vacancies", "RPBE": "by C vacancies", "optB86b-vdW": "by C vacancies"}}, "C-rich": {"lowest of these sites": {"r²SCAN": "Ti site", "PBEsol": "Ti site", "RPBE": "Ti site", "optB86b-vdW": "Ti site"}, "each route's highest saddle over the guest on its lowest site, eV": {"as an interstitial": {"r²SCAN": 7.23, "PBEsol": 7.35, "RPBE": 6.72, "optB86b-vdW": 7.25}, "by C vacancies": {"r²SCAN": 5.47, "PBEsol": 5.28, "RPBE": 4.57, "optB86b-vdW": 5.45}}, "lowest of these routes": {"r²SCAN": "by C vacancies", "PBEsol": "by C vacancies", "RPBE": "by C vacancies", "optB86b-vdW": "by C vacancies"}}}, "run_times": ["r²SCAN relaxation of the perfect supercell, in our DFT code (128 atoms): 61 s on 16 vCPUs (AMD EPYC).", "r²SCAN single points at the full cutoff, on the fine mesh with a search for lower electronic states, and on the coarse mesh, in our DFT code, 7 runs (128 to 129 atoms): 482 to 1,262 s each on 32 vCPUs (AMD EPYC, Intel Xeon).", "single points in PBEsol, RPBE, optB86b-vdW, in our DFT code, 4 runs (128 to 129 atoms): 229 to 837 s each on 8 vCPUs (AMD EPYC, Intel Xeon).", "relaxations of a reference crystal or molecule in each functional, in our DFT code, 8 runs (1 to 8 atoms): 9 to 30 s each on 8 vCPUs (AMD EPYC).", "a search for single sites' forms with the learned potential PET-OMat-S 1.0, which only proposes structures, 2 runs (128 atoms): 88 to 120 s each on 4 vCPUs (AMD EPYC).", "r²SCAN relaxations of one site, in our DFT code, 2 runs (128 atoms): 103 to 168 s each on 8 vCPUs (AMD EPYC, Intel Xeon).", "a search for forms and paths with the learned potential PET-OMat-S 1.0, which only proposes structures (129 atoms): 2,470 s on 8 vCPUs (Intel Xeon).", "a stretch of the search for the lowest path, which is many r²SCAN relaxations and elastic bands, in our DFT code, 4 runs (129 atoms): 2,250 to 2,849 s each on 16 vCPUs (Intel Xeon)."]}